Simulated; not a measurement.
{"material": "amorphous Si₀.₉Ta₀.₁O₁.₄₉N₀.₃₇ on GaN", "family": "amorphous insulators on GaN and silicon carbide", "design": {"channel": "GaN", "host": "Si", "guest": "Ta", "share": 0.1, "nitrogen": 0.2}, "what": "one cell of amorphous Si₀.₉Ta₀.₁O₁.₄₉N₀.₃₇", "formula": "Ta4N14O61Si36", "method": "Quenched from the melt with the learned potential PET-MAD, which also gave the vibrations, and relaxed with its cell in r²SCAN (our DFT code). The gap with vibrations is from one snapshot, so its difference from the gap at rest is noisy. A gap is at Γ. It passes over one filled level for every 20 anions, and up to as many empty ones that are spread over fewer than ten atoms. The optical permittivity is from r²SCAN in VASP.", "check_against_measurements": {"summary": "Barriers for holes were compared with 18 photoemission values from three groups, mostly of simple oxides on GaN. A change of insulator within one group's values was 0.63 eV off, against 1.03 eV for predicting no change, but among the metal oxides alone it was hardly better than predicting no change. Barriers for electrons failed the same check (1.6 eV off, no better than no change), and oxynitrides, the interface's own dipole and the other properties are unchecked.", "properties": {"barrier for holes": {"bar": "missed, with an error in a change of 0.63 eV, where 0.5 was allowed and predicting no change gives 1.03", "least_change_taken_as_resolved": "0.65 eV"}}, "failed": {"barrier for electrons": "an error in a change of 1.63 eV, against a bar of 0.50 and 1.60 for predicting no change"}}, "known_limit": "Against 12 measured cases on GaN and SiC, ten of this method's conduction edges were within about 0.8 eV, as often high as low. MgO's was about 3 eV too low, and that of an oxide of Al and Ti 1.5 eV too high. So a change in the barrier for electrons between insulators was no better than predicting none.", "caveats": ["By our own rule, a cell is partly crystallised if its cations' strongest Bragg peak is over half a perfect crystal's. Glassy ones have 0.15 to 0.4 of it, and some lie between.", "The hybrid's gaps of these glasses can miss those of real films by about 2 eV either way. Silica's is 9.9 eV against a measured 8.9 (Afanas'ev and Stesmans, 2000), and MgO's barriers on GaN are 2.3 eV for holes and 0.1 for electrons, against a measured 1.2 and 2.8 (Supardan and colleagues, 2019)."], "quench_ps": 13.8, "partly_crystallised": false, "density_g_cm3": 3.025, "optical_permittivity_zz": 2.608, "gap_ev": {"r2scan": 4.144, "hse06": 5.119, "dielectric_dependent_pbe0": 7.076, "dielectric_dependent_pbe0_with_vibrations": 7.12}, "cations": {"Si": {"anions_around": 3.972, "median_bond_angstrom": 1.632}, "Ta": {"anions_around": 5.5, "median_bond_angstrom": 1.943}}, "largest_force_left_ev_angstrom": 0.072, "structure_from_learned_potential": {"lattice_angstrom": [[11.677, 0.0, 0.0], [0.0, 11.677, 0.0], [0.0, 0.0, 11.677]], "sites_fractional": [["N", 0.16, 0.8123, 0.0245], ["O", 0.262, 0.2507, 0.5491], ["O", 0.6952, 0.9442, 0.4389], ["O", 0.534, 0.558, 0.3761], ["Si", 0.1566, 0.5902, 0.6675], ["Si", 0.5079, 0.8279, 0.6512], ["Si", 0.7272, 0.6641, 0.8534], ["Si", 0.8566, 0.3557, 0.6693], ["O", 0.4292, 0.1604, 0.3903], ["O", 0.8927, 0.3484, 0.5326], ["O", 0.8579, 0.0438, 0.5782], ["Si", 0.1355, 0.0798, 0.8535], ["O", 0.2541, 0.8329, 0.5409], ["O", 0.6913, 0.423, 0.9971], ["Si", 0.3527, 0.3558, 0.9485], ["Si", 0.7016, 0.1492, 0.9424], ["Si", 0.183, 0.5388, 0.9103], ["O", 0.8236, 0.5899, 0.9266], ["O", 0.0638, 0.7283, 0.4043], ["Si", 0.5667, 0.8978, 0.4128], ["O", 0.0163, 0.915, 0.6571], ["Si", 0.7438, 0.0577, 0.5004], ["O", 0.2935, 0.6878, 0.1813], ["Si", 0.584, 0.4613, 0.9019], ["O", 0.3496, 0.084, 0.1828], ["O", 0.0872, 0.5495, 0.5539], ["Si", 0.2029, 0.1438, 0.6208], ["O", 0.9892, 0.1329, 0.1781], ["O", 0.5915, 0.7632, 0.3868], ["O", 0.4991, 0.2345, 0.6517], ["N", 0.1727, 0.9402, 0.8225], ["O", 0.6427, 0.1718, 0.8148], ["O", 0.8943, 0.7569, 0.113], ["Si", 0.918, 0.4464, 0.256], ["O", 0.0238, 0.2771, 0.9978], ["O", 0.564, 0.3853, 0.2064], ["N", 0.959, 0.8386, 0.862], ["O", 0.6818, 0.8182, 0.1716], ["O", 0.3602, 0.3432, 0.8088], ["Si", 0.3981, 0.0499, 0.3075], ["Si", 0.5223, 0.4281, 0.3325], ["Si", 0.458, 0.3576, 0.7143], ["O", 0.5099, 0.9669, 0.3048], ["Ta", 0.0141, 0.7518, 0.0001], ["N", 0.202, 0.0689, 0.9891], ["O", 0.9012, 0.6556, 0.5418], ["O", 0.8681, 0.7916, 0.3275], ["N", 0.4751, 0.9093, 0.5284], ["Si", 0.8146, 0.8313, 0.2054], ["O", 0.4202, 0.4176, 0.5973], ["Si", 0.0486, 0.2508, 0.1325], ["Si", 0.5777, 0.328, 0.0774], ["Ta", 0.4051, 0.2902, 0.4859], ["O", 0.9998, 0.9458, 0.4408], ["N", 0.7597, 0.005, 0.9109], ["O", 0.0791, 0.1139, 0.567], ["O", 0.2903, 0.6268, 0.9245], ["O", 0.2338, 0.424, 0.9724], ["Si", 0.3328, 0.9433, 0.5124], ["Si", 0.0058, 0.6135, 0.4594], ["O", 0.1888, 0.1678, 0.7578], ["Si", 0.9653, 0.9995, 0.1697], ["O", 0.8168, 0.4893, 0.6833], ["Si", 0.9983, 0.8401, 0.3545], ["O", 0.8346, 0.9694, 0.2038], ["O", 0.8215, 0.2147, 0.9595], ["N", 0.1419, 0.7306, 0.7191], ["O", 0.699, 0.587, 0.5158], ["Si", 0.6751, 0.8983, 0.8548], ["O", 0.0451, 0.9066, 0.2387], ["N", 0.9308, 0.3097, 0.7743], ["O", 0.3017, 0.983, 0.3825], ["Si", 0.9408, 0.2327, 0.8894], ["Si", 0.0723, 0.8501, 0.7635], ["O", 0.3541, 0.236, 0.0148], ["O", 0.6843, 0.613, 0.1026], ["Si", 0.9894, 0.0081, 0.5617], ["O", 0.1518, 0.5063, 0.7775], ["N", 0.696, 0.7803, 0.9373], ["O", 0.4996, 0.7277, 0.0606], ["O", 0.9715, 0.5329, 0.3505], ["Si", 0.275, 0.7543, 0.6535], ["Si", 0.6344, 0.739, 0.0681], ["Ta", 0.3351, 0.7308, 0.0452], ["Si", 0.7779, 0.5311, 0.045], ["Si", 0.7953, 0.6063, 0.6149], ["Si", 0.2281, 0.9259, 0.96], ["O", 0.0094, 0.351, 0.2193], ["O", 0.802, 0.3928, 0.3108], ["N", 0.6017, 0.8869, 0.7405], ["O", 0.3584, 0.8914, 0.989], ["Si", 0.2724, 0.1511, 0.0874], ["O", 0.3888, 0.3883, 0.3599], ["N", 0.7643, 0.1654, 0.4077], ["Si", 0.5845, 0.652, 0.4689], ["N", 0.9885, 0.0923, 0.8593], ["N", 0.4828, 0.4111, 0.9918], ["O", 0.3854, 0.8058, 0.7188], ["O", 0.2961, 0.0432, 0.602], ["O", 0.5733, 0.4013, 0.7773], ["Si", 0.9104, 0.9783, 0.9106], ["O", 0.7635, 0.6912, 0.7227], ["O", 0.6457, 0.0863, 0.5959], ["O", 0.5327, 0.6998, 0.5903], ["O", 0.6087, 0.5904, 0.8646], ["Ta", 0.7565, 0.3137, 0.4449], ["O", 0.8768, 0.4992, 0.1323], ["O", 0.1839, 0.2331, 0.1553], ["Si", 0.6335, 0.1913, 0.6807], ["O", 0.2876, 0.618, 0.6241], ["O", 0.5842, 0.3452, 0.4312], ["O", 0.9692, 0.9557, 0.0372], ["O", 0.0692, 0.6002, 0.9669], ["O", 0.7229, 0.2907, 0.6333], ["N", 0.614, 0.1981, 0.0449]]}, "structure_after_r2scan": {"lattice_angstrom": [[11.744, 0.251, -0.176], [0.251, 12.048, -0.271], [-0.176, -0.271, 11.293]], "sites_fractional": [["N", 0.1729, 0.8281, 0.0169], ["O", 0.2566, 0.2402, 0.5417], ["O", 0.6922, 0.938, 0.4283], ["O", 0.5161, 0.5574, 0.3804], ["Si", 0.1709, 0.6018, 0.6622], ["Si", 0.5083, 0.8306, 0.6483], ["Si", 0.7167, 0.6546, 0.8559], ["Si", 0.8508, 0.344, 0.6708], ["O", 0.4379, 0.1559, 0.391], ["O", 0.8876, 0.3113, 0.5333], ["O", 0.8607, 0.0466, 0.546], ["Si", 0.1331, 0.082, 0.8489], ["O", 0.2572, 0.837, 0.5233], ["O", 0.6814, 0.4274, 0.0052], ["Si", 0.3465, 0.3609, 0.9547], ["Si", 0.7009, 0.1476, 0.9468], ["Si", 0.1927, 0.5548, 0.9182], ["O", 0.813, 0.5756, 0.9254], ["O", 0.0646, 0.7142, 0.4055], ["Si", 0.5661, 0.8895, 0.4037], ["O", 0.0065, 0.9225, 0.653], ["Si", 0.736, 0.0556, 0.4825], ["O", 0.3057, 0.7351, 0.2033], ["Si", 0.5724, 0.4667, 0.9084], ["O", 0.3605, 0.0872, 0.175], ["O", 0.0957, 0.5485, 0.5529], ["Si", 0.2009, 0.141, 0.6154], ["O", 0.0098, 0.1188, 0.2005], ["O", 0.5905, 0.7563, 0.377], ["O", 0.4971, 0.2355, 0.6463], ["N", 0.174, 0.946, 0.8136], ["O", 0.6467, 0.1733, 0.8138], ["O", 0.8937, 0.7698, 0.103], ["Si", 0.9092, 0.4338, 0.2637], ["O", 0.0218, 0.261, 0.0139], ["O", 0.5611, 0.3871, 0.214], ["N", 0.9662, 0.8454, 0.857], ["O", 0.6875, 0.8322, 0.1758], ["O", 0.3542, 0.3338, 0.8118], ["Si", 0.4032, 0.0486, 0.303], ["Si", 0.5109, 0.4281, 0.341], ["Si", 0.4486, 0.3533, 0.7175], ["O", 0.5077, 0.957, 0.294], ["Ta", 0.0256, 0.7731, 0.0032], ["N", 0.2089, 0.0758, 0.9847], ["O", 0.9026, 0.6502, 0.5496], ["O", 0.8758, 0.7935, 0.3287], ["N", 0.4754, 0.9067, 0.5212], ["Si", 0.8209, 0.8405, 0.2065], ["O", 0.3981, 0.4102, 0.6015], ["Si", 0.0511, 0.2367, 0.1517], ["Si", 0.5749, 0.3317, 0.0801], ["Ta", 0.3951, 0.2868, 0.482], ["O", 0.0236, 0.9372, 0.4327], ["N", 0.7614, 0.0016, 0.9143], ["O", 0.0773, 0.1102, 0.5596], ["O", 0.3015, 0.6304, 0.9477], ["O", 0.2306, 0.4367, 0.9766], ["Si", 0.3335, 0.9438, 0.5034], ["Si", 0.0054, 0.6089, 0.4623], ["O", 0.1813, 0.1687, 0.7565], ["Si", 0.9768, 0.9929, 0.1802], ["O", 0.8187, 0.4772, 0.662], ["Si", 0.009, 0.8268, 0.3521], ["O", 0.8474, 0.973, 0.2161], ["O", 0.8211, 0.2044, 0.9733], ["N", 0.1485, 0.7417, 0.7053], ["O", 0.7009, 0.5877, 0.5007], ["Si", 0.68, 0.8934, 0.8591], ["O", 0.052, 0.8824, 0.2288], ["N", 0.915, 0.3094, 0.7913], ["O", 0.3038, 0.9907, 0.3727], ["Si", 0.9344, 0.2263, 0.9001], ["Si", 0.0746, 0.8573, 0.755], ["O", 0.3472, 0.2492, 0.0251], ["O", 0.6955, 0.623, 0.1137], ["Si", 0.9919, 0.0084, 0.5504], ["O", 0.1724, 0.5268, 0.7767], ["N", 0.6943, 0.776, 0.9386], ["O", 0.5066, 0.7346, 0.0719], ["O", 0.9629, 0.526, 0.355], ["Si", 0.2783, 0.7626, 0.6387], ["Si", 0.6403, 0.7439, 0.0756], ["Ta", 0.3426, 0.7513, 0.0578], ["Si", 0.7745, 0.5277, 0.0493], ["Si", 0.7951, 0.5967, 0.6085], ["Si", 0.2379, 0.9349, 0.9534], ["O", 0.0014, 0.3343, 0.2398], ["O", 0.7942, 0.3874, 0.3145], ["N", 0.6039, 0.8872, 0.7404], ["O", 0.3675, 0.8977, 0.9873], ["Si", 0.2759, 0.1583, 0.0885], ["O", 0.3806, 0.3835, 0.356], ["N", 0.7343, 0.162, 0.3918], ["Si", 0.5819, 0.6524, 0.4618], ["N", 0.9855, 0.0909, 0.8573], ["N", 0.4759, 0.4148, 0.9966], ["O", 0.3856, 0.8145, 0.712], ["O", 0.2949, 0.0399, 0.6018], ["O", 0.5615, 0.4039, 0.7791], ["Si", 0.9129, 0.9815, 0.9079], ["O", 0.7535, 0.6739, 0.7231], ["O", 0.6497, 0.084, 0.5917], ["O", 0.5352, 0.7037, 0.5873], ["O", 0.5975, 0.5903, 0.8723], ["Ta", 0.7456, 0.3039, 0.4423], ["O", 0.8744, 0.4839, 0.1348], ["O", 0.1876, 0.2302, 0.1722], ["Si", 0.6326, 0.1909, 0.6765], ["O", 0.2959, 0.6281, 0.6109], ["O", 0.5747, 0.3506, 0.4424], ["O", 0.9754, 0.9605, 0.0392], ["O", 0.0773, 0.6221, 0.9676], ["O", 0.7148, 0.2887, 0.6341], ["N", 0.6119, 0.2034, 0.0473]]}, "run_times": ["r²SCAN and HSE06 on the channel's crystal in our DFT code (4 atoms): 11 s on 16 vCPUs (Intel Xeon).", "melt, quench and vibrations of the glass with PET-MAD, 6 runs (115 atoms): 1,166 to 3,035 s each on 4 vCPUs (AMD EPYC, Intel Xeon).", "r²SCAN relaxation of the glass in our DFT code, 6 runs (115 atoms): 168 to 322 s each on 16 vCPUs (Intel Xeon).", "levels of the glass in our DFT code, once with HSE06 and twice with dielectric-dependent PBE0, 6 runs (115 atoms): 246 to 887 s each on 16 vCPUs (Intel Xeon).", "melt and quench of the insulator on the channel with PET-MAD, 10 runs (299 atoms): 1,295 to 3,279 s each on 16 vCPUs (AMD EPYC).", "r²SCAN relaxation of the stack in our DFT code, 10 runs (389 atoms): 381 to 1,177 s each on 16 vCPUs (Intel Xeon)."]}